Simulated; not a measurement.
{"formula": "AgSbS2", "space_group": "Fdd2", "property": "spin–orbit splittings at the band edges", "method": {"name": "r²SCAN with spin–orbit coupling", "program": "dft", "known_error": "In our tests on 11 semiconductors with no atom heavier than tellurium, r²SCAN's split-off energies were typically 5% under the measured ones (in Carrier and Wei, arXiv:cond-mat/0403409), while its gaps are usually too narrow, and its spin splittings have had only one test against measurement (Sakano et al., arXiv:1205.3005)."}, "notes": ["The bands, and so the gap, were made self-consistent with spin–orbit coupling, with no atom moved.", "Coordinates of k are in the reciprocal axes of the conventional cell.", "The remaining notes are on the crystal's structure and ground state.", "r²SCAN puts Cu's and Ag's filled d levels too high, so such a compound's gap is typically 0.6 to 1.1 eV too narrow, and can close.", "With spin–orbit coupling a gap in r²SCAN is usually too narrow, so it needn't be nearer the real one than the gap without."], "caution": "The crystal's structure or ground state is in some doubt; see the notes after the results.", "values": {"r²SCAN_gap_without_the_coupling_eV": 0.82, "r²SCAN_gap_with_the_coupling_eV": 0.69, "valence_top_at": "near k = (0.03, 0, 0.87)", "conduction_bottom_at": "near k = (0.96, 0, 0)", "valence_spin_splitting_meV": 20, "conduction_spin_splitting_meV": 91, "conduction_spin_splitting_coefficient_α_eV_Å": 1.4}, "measured": ["Measured on AgSbS2 (phase not stated): band gap 1.73 eV.", "Measured on AgSbS2 (phase not stated): band gap 1.72 eV."], "structure": {"cell": {"a": 7.879, "b": 11.148, "c": 8.077}, "sites": [["Ag", "8a", 0, 0, 0], ["Sb", "8a", 0, 0, 0.4786], ["S", "16b", 0.0207, 0.251, 0.939]], "relaxed_in": "r²SCAN", "starting_structure": "a calculated one from the Alexandria database"}, "ground_state": {"method": "r²SCAN", "program": "dft", "energy_above_hull_meV_per_atom": 39, "magnetic_order": "none"}, "notes_on_the_results": {"notes": ["Without the coupling, neither edge is a threefold level that lies clear of the other bands, so no split-off energy is given.", "Spins at the valence edge: the band's two branches lie 20 meV apart. The edge lies 0.105 Å⁻¹ from the zone-boundary point k = (0, 0, 1), where time reversal makes them meet, and 151 meV higher than the band there. That is more than the splitting, so the edge has been moved by something else, and no linear coefficient describes it.", "Spins at the conduction edge: the band's two branches lie 91 meV apart. The edge lies 0.033 Å⁻¹ from the zone-boundary point k = (1, 0, 0), where time reversal makes them meet, and 23 meV lower than the band there. Near that point they part by 2αk, with a linear coefficient α of 1.44 eV Å along [1 0 0] and next to nothing across it. The spins keep mostly to one axis, along [0 1 0]. Their component along it makes up 100% of their squared length, with each direction of k weighted by its splitting squared. Rashba's pattern makes up 50% of the spins' squared length, with the same weights.", "The remaining notes are on the crystal's structure and ground state.", "The crystal lies 39 meV per atom above another structure of this formula, a measured one (COD 9002733) in space group C2/c."]}, "run_times": {"this_property": ["r²SCAN+SOC single point with band energies (8 atoms, 96 k-points, with a search for the band edges over many further k-points): 24 s on 16 vCPUs (AMD EPYC)."]}}